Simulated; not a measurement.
{"formula": "Rb2Ag2PuTe4", "space_group": "C2/m", "property": "magnetic ordering temperature, exchange couplings and magnons", "method": {"name": "r²SCAN linear response, with a classical Monte Carlo", "program": "The DFT code and UppASD 6.0.2", "known_error": "Our tests had too few crystals with such spins to give its error."}, "notes": ["These values belong to the calculated collinear order, which may well not be the real one, and another order would have others.", "The spins are turned slightly, with all the electrons free to relax, and the energy is mapped on E = −Σ J e·e over pairs of unit vectors, so a positive J favours parallel spins.", "The response is on a k-mesh of 64 points, with 192 empty bands and a smearing of 0.05 eV.", "The Curie–Weiss temperature is much rougher than an ordering temperature, and can have the wrong sign where couplings compete.", "With the same couplings, quantum spins S would have mean-field and Curie–Weiss temperatures (S + 1)/S times as large as these classical ones.", "The remaining notes are on the crystal's structure and ground state.", "A partly filled 5f shell has several states in r²SCAN, and a calculation can end in one that is up to 0.1 eV per atom above the lowest, with another gap and another ranking of the magnetic orders.", "The ground state's band edges weren't searched for again with spin–orbit coupling, so its gap with that may be too wide. The ground state's two gaps alone don't show whether spin–orbit coupling has inverted the bands.", "r²SCAN+rVV10 can choose the wrong magnetic order, or give one to a crystal that really has none."], "caution": "Some of these results are doubtful; see the notes after them.", "structure": {"cell": {"a": 16.35, "b": 4.493, "c": 8.587, "beta": 109.59}, "sites": [["Rb", "4i", 0.133, 0, 0.5707], ["Ag", "4i", 0.3163, 0, 0.0151], ["Pu", "2a", 0, 0, 0], ["Te", "4i", 0.1956, 0, 0.1942], ["Te", "4i", 0.4868, 0, 0.2389]], "relaxed_in": "r²SCAN+rVV10", "starting_structure": "a calculated one from the Alexandria database"}, "values": {"neel_temperature_K": null}, "ground_state": {"method": "r²SCAN+rVV10", "program": "dft", "energy_above_hull_meV_per_atom": 0, "magnetic_order": "antiferromagnetic"}, "notes_on_the_results": {"notes": ["Because of the f moments of Pu, none of the figures below is given as a value.", "In this calculation it is an insulator, with a gap of 0.14 eV. That is judged on a k-mesh, between whose points so narrow a gap may close. Its spins are Pu 4.22 μB, with what they induce around them. Spin–orbit coupling is left out, and the functional describes the f moments of Pu badly, so what follows may be far from the truth.", "The chief couplings in meV, each with the first atom's number of such neighbours and how their spins lie: Pu–Pu −6.29 (2 at 4.49 Å, opposed), −1.72 (4 at 8.48 Å, half opposed), −1.27 (2 at 8.59 Å, opposed), −3.32 (2 at 8.99 Å, parallel), −0.23 (4 at 9.69 Å, parallel).", "All of one atom's couplings add up to: Pu +8.65 meV. In such a sum each counts as positive where it favours this order. The model fades them out between 7 and 14 Å, and each sum is of the faded ones, though the chief couplings are given whole. In the model, parallel spins lie 18 meV per spin above this order, with the structure held.", "Cooled in UppASD, the model ends in a spiral or canted state, 2.8 meV per spin below this order. That gain is 38.9% of the cooled state's energy. In that state the Pu–Pu pairs at 4.49 Å that are opposed in this order have a mean cosine of −0.42, and the Pu–Pu pairs at 8.99 Å that are parallel in this order have a mean cosine of −0.65.", "In a classical Monte Carlo (UppASD) the cooled state orders at 28 K, against 55 K in mean field. That state isn't the collinear order that was calculated. Couplings from small turns may not hold so far from the calculated order, so they suggest only that turning some spins would lower it. The order's stiffness depends on distant couplings, which fade out of the model between 7 and 14 Å, so the Monte Carlo's figure is rough. The Curie–Weiss temperature is −104 K for these classical spins.", "In our tests this response put near neighbours' couplings up to about 4 meV too far in favour of the order that it started from. With couplings as weak as these, that can decide whether the order is stable, and raise its temperature and its magnons' energies and speeds.", "The remaining notes are on the crystal's structure and ground state.", "The ground state's moments on plutonium are the spins alone, without the orbital moments that spin–orbit coupling brings. The real moments on plutonium, and their order, may be quite different, or they may vanish.", "In r²SCAN+rVV10, a gap as narrow as this crystal's is often half the real one, or less."]}, "run_times": {"this_property": ["r²SCAN single point (18 atoms, 36 k-points, spin-polarised, light settings): 44 s on 16 vCPUs (Intel Xeon).", "r²SCAN single point with exchange couplings (18 atoms, 4×4×4 k-mesh, spin-polarised): 24 min on 32 vCPUs (Intel Xeon).", "UppASD, classical Heisenberg Monte Carlo temperature scan with the model's ground state (2 spins and 40 couplings per cell, supercells of some thousands of spins): 52 s on 16 vCPUs (AMD EPYC).", "Together these used 13 vCPU-hours."]}}